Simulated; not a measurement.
{"formula": "K2TeBr6", "space_group": "P4/mnc", "property": "relaxed structure and formation energy", "method": {"name": "r²SCAN+rVV10", "program": "dft", "known_error": "On compounds with a large volume per atom in our tests, it missed measured formation enthalpies by 0.06 eV per atom and volumes by 1.7% on average. Its competing phases and elements may have used one too. Put on one zero, their energies agreed within 0.13 meV per atom in nine of ten, but about one magnetic run in fifty ended in another state."}, "notes": ["A learned potential took the relaxation's first steps, and DFT finished it. No distortion of lower symmetry was looked for, except any that an order of spins or orbitals brings, so the crystal may be unstable against one.", "The values with spin–orbit coupling rest on a further run, with no atom moved. All the others leave it out.", "The hull is built from a list of measured and predicted phases of these elements, in the same method. Most of those were relaxed by a learned potential and then loosely by DFT, which in a few left the potential's cell as it was.", "A label such as Br1 counts that element's sites, in the structure's order.", "The formation energy is relative to bcc K, trigonal Te and solid Br₂.", "A real form can lie above another if it is made at high pressure or temperature. DFT can also misrank two forms, as r²SCAN puts rutile above anatase, and hcp Co above bcc.", "The gap of a halide in r²SCAN+rVV10 is typically 25 to 35% too narrow, by our tests.", "With spin–orbit coupling a gap in r²SCAN+rVV10 is usually too narrow, so it needn't be nearer the real one than the gap without."], "caution": "Some of these results are doubtful; see the notes after them.", "values": {"formation_energy_eV_per_atom": -1.146, "energy_above_hull_meV_per_atom": 8, "cohesive_energy_eV_per_atom": 2.62, "band_gap_eV": 2.29, "gap_is_direct": false, "least_direct_gap_eV": 2.54, "density_g_per_cm3": 3.85, "volume_Å3_per_atom": 32.82, "magnetic_order": "none", "formation_energy_with_spin_orbit_eV_per_atom": -1.139, "band_gap_with_spin_orbit_eV": 2.12, "least_direct_gap_with_spin_orbit_eV": 2.27, "dimensions_of_bonding": 3, "is_polar": false, "nearest_neighbours_Å": {"Te–Br": 2.71, "K–Br": 3.4}, "neighbours": {"K": "8 Br (4 at 3.40 and 4 at 3.66 Å) [distorted KBr₈ cube; 4 more Br at 4.21 Å]", "Te": "6 Br (4 at 2.71 and 2 at 2.72 Å) [TeBr₆ octahedron]", "Br1": "1 Te at 2.72 Å and 4 K at 3.66 Å", "Br2": "1 Te at 2.71 Å and 2 K at 3.40 Å"}, "lowest_mixture_of_other_formulas": [{"formula": "TeBr4", "space_group": "C2/c", "share_of_atoms": 0.556, "formation_energy_eV_per_atom": -0.4, "structure_is_from": "the Materials Project"}, {"formula": "KBr", "space_group": "Fm-3m", "share_of_atoms": 0.444, "formation_energy_eV_per_atom": -1.979, "structure_is_from": "the Materials Project"}], "energy_above_that_mixture_meV_per_atom": -44}, "measured": ["Measured on K2TeBr6 (P21/c): optical gap 2.17 eV (optical).", "Measured on K2TeBr6 (Fm-3m): volume 34.47 Å³/atom (diffraction)."], "structure": {"cell": {"a": 7.317, "c": 11.037}, "sites": [["K", "4d", 0, 0.5, 0.25], ["Te", "2a", 0, 0, 0], ["Br", "4e", 0, 0, 0.2464], ["Br", "8h", 0.1979, 0.3129, 0]], "relaxed_in": "r²SCAN+rVV10", "before_relaxation": {"source": "a calculated one from the Materials Project", "space_group": "P4/mnc", "cell": {"a": 7.456, "c": 11.141}, "sites": [["K", "4d", 0, 0.5, 0.25], ["Te", "2a", 0, 0, 0], ["Br", "4e", 0, 0, 0.2446], ["Br", "8h", 0.1959, 0.3071, 0]]}}, "notes_on_the_results": {"notes": ["The crystal lies 8 meV per atom above another structure of this formula, a measured one (COD 2107057) in space group P2_1/c. That structure has a formation energy of −1.154 eV per atom and 33.4 Å³ per atom, and is listed with 18 atoms in its primitive cell. On its own mesh of k-points, that structure's gap is 2.4 eV in r²SCAN+rVV10.", "The relaxed crystal is itself among the listed phases, one from the Materials Project, and the Materials Project or the COD lists a sample in its space group.", "No moments survive from a start with parallel spins.", "The band gap is indirect, from A to R. The least direct gap lies at R."]}, "run_times": {"relaxation_and_ground_state": ["r²SCAN+rVV10 single point, 3 runs (18 atoms): from 15 s (18 k-points) to 23 s (18 k-points, spin-polarised) on 4 vCPUs (AMD EPYC), summing to 59 s.", "r²SCAN+rVV10 relaxation (18 atoms, 18 k-points, 5 steps): 8 s on 16 vCPUs (AMD EPYC).", "r²SCAN+rVV10 single point with band energies, 2 runs (18 atoms, 16 k-points): 10 s (bands at 27 k-points) and 12 s (bands at 29 k-points) on 16 vCPUs (AMD EPYC).", "r²SCAN+rVV10+SOC single point with band energies, 2 runs (18 atoms, 18 k-points): 16 s (bands at 11 k-points) and 17 s (with a search for the band edges over many further k-points) on 16 vCPUs (AMD EPYC).", "Together these used 21 vCPU-minutes."]}}